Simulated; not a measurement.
{"formula": "EuIr2Ge2", "space_group": "I4/mmm", "property": "electric field gradients and quadrupole couplings", "method": {"name": "r²SCAN", "program": "dft", "known_error": "These runs use the DFT code's usual PAW data, as the ground state did."}, "notes": ["The gradients are for atoms at rest. Vzz is the tensor's principal value of largest size. A coupling is the size of eQVzz/h, for the isotope's tabulated quadrupole moment Q (Stone, IAEA, INDC(NDS)-0833, 2021).", "Spin–orbit coupling is left out, which can move the gradients at and beside Eu and Ir. In our tests it moved some heavy elements' by next to nothing, and Bi's in Bi₂Se₃ by over half.", "We haven't compared a gradient at Eu with measurement, so the known error doesn't cover it.", "The gradients are those of the magnetic state, whose order, uneven filling of the orbitals or slight distortion can give a site a gradient or an asymmetry that the structure's symmetry forbids. Where it makes a site's atoms differ, the largest is given. An NQR line leaves out the hyperfine field of that order, which would split it.", "The remaining notes are on the crystal's structure and ground state.", "r²SCAN puts Eu's filled 4f levels too high, which narrows the gap of a compound of divalent Eu or closes it, and its volume can be 5% too small.", "r²SCAN can choose the wrong magnetic order in a metal."], "caution": "Some of these results are doubtful; see the notes after them.", "values": {"sites": {"Eu": {"Vzz_1e21_V_per_m2": -11.1, "asymmetry": 0.0, "isotope": "151Eu", "quadrupole_coupling_size_MHz": 242, "highest_NQR_line_MHz": 72.5}, "Ir": {"Vzz_1e21_V_per_m2": 0.91, "asymmetry": 0.0, "Vzz_axis": "along c", "isotope": "191Ir", "quadrupole_coupling_size_MHz": 17.9, "highest_NQR_line_MHz": 8.95}, "Ge": {"Vzz_1e21_V_per_m2": 4.94, "asymmetry": 0.0, "isotope": "73Ge", "quadrupole_coupling_size_MHz": 23.4, "highest_NQR_line_MHz": 3.9}}}, "structure": {"cell": {"a": 4.175, "c": 10.524}, "sites": [["Eu", "2a", 0, 0, 0], ["Ir", "4d", 0, 0.5, 0.25], ["Ge", "4e", 0, 0, 0.3735]], "relaxed_in": "r²SCAN", "starting_structure": "a calculated one from the Materials Project"}, "ground_state": {"method": "r²SCAN", "program": "dft", "energy_above_hull_meV_per_atom": 0, "magnetic_order": "ferromagnetic", "kind_of_order_is_decided_in_this_method": false}, "notes_on_the_results": {"notes": ["By Löwdin's projections in the DFT code, Ir's d orbitals hold 8.07 electrons, and dxy + dx²−y² − (dxz + dyz)/2 − dz² is −0.15, with z along the axis of Vzz. These counts move charge from anions to cations, so they compare only between sites with like neighbours, and to about 0.03 electron. A positive imbalance makes Vzz more positive, but uneven p orbitals, which aren't counted, often outweigh it.", "The gradient at Ir is less sure than the known error says.", "At Eu and Ge, a coarser mesh of k-points may change the gradient by up to a quarter, or by 0.04 × 10²¹ V/m² where it is small.", "The remaining notes are on the crystal's structure and ground state.", "Learned potentials relaxed some other structures of this formula and put them higher, and DFT didn't calculate them, so one may still be lower.", "The magnetic order is undecided, since the lowest states are too close to rank with confidence.", "Spin–orbit coupling takes the ground state's density of states at the Fermi level from 0.47 to 0.59 per eV per atom."]}, "run_times": {"this_property": ["r²SCAN single point with electric field gradients (5 atoms, 4,608 k-points, spin-polarised): 1.9 min on 4 vCPUs (Intel Xeon).", "r²SCAN single point with electric field gradients on a coarser k-mesh as a check (5 atoms, 2,025 k-points, spin-polarised): 2.0 min on 4 vCPUs (Intel Xeon).", "r²SCAN single point (5 atoms, 972 k-points, spin-polarised): 50 s on 4 vCPUs (AMD EPYC).", "Together these used 19 vCPU-minutes."]}}